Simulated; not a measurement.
{"formula": "RhPt5Sn2", "space_group": "Pbam", "property": "electric field gradients and quadrupole couplings", "method": {"name": "r²SCAN", "program": "dft", "known_error": "These runs use's own PAW data, which differ from the ground state's."}, "notes": ["The gradients are for atoms at rest. Vzz is the tensor's principal value of largest size. A site's number counts its element's sites in the structure's order.", "Spin–orbit coupling is left out, which can move the gradients at and beside Pt and Sn. In our tests it moved some heavy elements' by next to nothing, and Bi's in Bi₂Se₃ by over half."], "caution": "Some of these results are doubtful; see the notes after them.", "structure": {"cell": {"a": 5.678, "b": 11.357, "c": 3.986}, "sites": [["Rh", "2a", 0, 0, 0], ["Pt", "2c", 0, 0.5, 0], ["Pt", "4g", 0.0065, 0.2505, 0], ["Pt", "4h", 0.2469, 0.6256, 0.5], ["Sn", "4h", 0.2402, 0.8787, 0.5]], "relaxed_in": "r²SCAN", "starting_structure": "a calculated one from the Open Quantum Materials Database"}, "values": {"sites": {"Rh": {"Vzz_1e21_V_per_m2": -4.72, "asymmetry": 0.33}, "Pt1": {"Vzz_1e21_V_per_m2": -15.6, "asymmetry": 0.02, "Vzz_axis": "at 45° to its shortest bond (to Pt)"}, "Pt2": {"Vzz_1e21_V_per_m2": -15.5, "asymmetry": 0.1, "Vzz_axis": "at 45° to its shortest bond (to Pt)"}, "Pt3": {"Vzz_1e21_V_per_m2": -15.5, "asymmetry": 0.04, "Vzz_axis": "along c"}, "Sn": {"Vzz_1e21_V_per_m2": 1.61, "asymmetry": 0.45}}}, "ground_state": {"method": "r²SCAN", "program": "dft", "energy_above_hull_meV_per_atom": 0, "magnetic_order": "none"}, "notes_on_the_results": {"notes": ["By Löwdin's projections in the DFT code, Pt1's d orbitals hold 9.03 electrons, and dxy + dx²−y² − (dxz + dyz)/2 − dz² is +0.03, with z along the axis of Vzz; Pt2's d orbitals hold 9.03 electrons, and dxy + dx²−y² − (dxz + dyz)/2 − dz² is +0.03, with z along the axis of Vzz; Pt3's d orbitals hold 9.03 electrons, and dxy + dx²−y² − (dxz + dyz)/2 − dz² is +0.03, with z along the axis of Vzz. These counts move charge from anions to cations, so they compare only between sites with like neighbours, and to about 0.03 electron. A positive imbalance makes Vzz more positive, but uneven p orbitals, which aren't counted, often outweigh it.", "The gradient at Pt1, Pt2 and Pt3 is what is left of large parts that cancel.", "At Rh and Sn, a coarser mesh of k-points may change the gradient by up to a quarter, or by 0.04 × 10²¹ V/m² where it is small.", "We haven't compared a gradient at Pt1, Pt2 and Pt3 with measurement, so the known error doesn't cover it."]}, "run_times": {"this_property": ["r²SCAN single point with electric field gradients (16 atoms, 704 k-points): 3.2 min on 4 vCPUs (Intel Xeon).", "r²SCAN single point with electric field gradients on a coarser k-mesh as a check (16 atoms, 324 k-points): 87 s on 4 vCPUs (Intel Xeon).", "r²SCAN single point (16 atoms, 324 k-points): 23 s on 16 vCPUs (AMD EPYC).", "Together these used 25 vCPU-minutes."]}}